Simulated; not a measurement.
{"material": "amorphous LaNbO₄ on Si", "family": "amorphous insulators on silicon, germanium and other cubic channels", "design": {"channel": "Si", "host": "Nb", "guest": "La", "share": 0.5, "nitrogen": 0}, "what": "one cell of amorphous LaNbO₄", "formula": "La16Nb16O64", "method": "Quenched from the melt with the learned potential PET-MAD, which also gave the vibrations, and relaxed with its cell in r²SCAN (our DFT code). The gap with vibrations is from one snapshot, so its difference from the gap at rest is noisy. A gap is at Γ. It passes over one filled level for every 20 anions, and up to as many empty ones that are spread over fewer than ten atoms. The number of empty levels that are passed over is 2 in r²SCAN, 2 in HSE06, and in dielectric-dependent PBE0 2 at rest and 1 in the snapshot. So those four gaps may not all end on the same level. With 1 empty level passed over in each, and the same filled ones, the gaps would be 3.79, 4.80, 5.48 and 5.19 eV. Our DFT code is version 0.2.0, and VASP is version 6.6.1, in our patched build r10. PET-MAD gives forces in two ways, as the gradient of its energy and by a quicker direct prediction, which needn't agree with it. This cell was quenched with the gradient, and the glasses in the method's own check against measurements with the direct forces. The optical permittivity is from r²SCAN in VASP.", "check_against_measurements": {"summary": "This method failed its check, against internal photoemission from one group on 12 channels and photoemission from seven groups on silicon. Between channels, a change in the insulator's conduction edge over the channel's valence edge was 0.68 eV off (root mean square), where 0.5 was allowed and predicting no change gives 0.70. A change of insulator was 0.69 eV off for electrons, against 0.64, and 0.87 for holes, against 0.92. Without silica, both were about twice as far off as predicting no change. Against internal photoemission, the conduction edges of insulators other than silica lay 0.5 eV too low on silicon, on average, and 0.5 eV too high on germanium. Barriers for holes were 0.7 eV too high on average, and Al₂O₃'s and HfO₂'s on silicon 0.9 to 2.3 eV too high. Nine of the alloy channels weren't compared, SiGe among them. The channel's gap, which the barrier for electrons subtracts, is unchecked, as are the density, the permittivity and the bonds.", "properties": {}}, "caveats": ["By our own rule, a cell is partly crystallised if its cations' strongest Bragg peak is over half a perfect crystal's. Glassy ones have 0.15 to 0.4 of it, and some lie between.", "The hybrid's gaps of these glasses can miss those of real films by about 2 eV either way. Silica's is 9.9 eV against a measured 8.9 (Afanas'ev and Stesmans, 2000)."], "quench_ps": 14.1, "partly_crystallised": false, "density_g_cm3": 5.271, "optical_permittivity_zz": 4.171, "gap_ev": {"r2scan": 3.906, "hse06": 4.944, "dielectric_dependent_pbe0": 5.622, "dielectric_dependent_pbe0_with_vibrations": 5.186}, "cations": {"La": {"anions_around": 7.5, "median_bond_angstrom": 2.503}, "Nb": {"anions_around": 5.25, "median_bond_angstrom": 1.929}}, "largest_force_left_ev_angstrom": 0.033, "structure_from_learned_potential": {"lattice_angstrom": [[11.499, 0.0, 0.0], [0.0, 11.499, 0.0], [0.0, 0.0, 11.499]], "sites_fractional": [["O", 0.8717, 0.7855, 0.0511], ["Nb", 0.204, 0.7769, 0.6993], ["O", 0.7122, 0.4911, 0.9914], ["O", 0.9731, 0.1972, 0.1112], ["Nb", 0.278, 0.0129, 0.249], ["Nb", 0.342, 0.3212, 0.0374], ["O", 0.4769, 0.3267, 0.5581], ["O", 0.807, 0.1265, 0.308], ["O", 0.4383, 0.1568, 0.6876], ["O", 0.1681, 0.8991, 0.8321], ["La", 0.6159, 0.8386, 0.7318], ["O", 0.4824, 0.5749, 0.2528], ["Nb", 0.0094, 0.8338, 0.1106], ["O", 0.6403, 0.7068, 0.084], ["Nb", 0.5806, 0.189, 0.5893], ["La", 0.319, 0.8635, 0.9731], ["La", 0.3224, 0.3335, 0.7117], ["O", 0.6913, 0.3298, 0.2112], ["La", 0.1696, 0.3142, 0.2842], ["O", 0.6194, 0.2132, 0.4215], ["O", 0.7885, 0.0176, 0.0886], ["La", 0.6111, 0.0204, 0.3229], ["O", 0.0753, 0.8846, 0.6409], ["O", 0.137, 0.4103, 0.8051], ["O", 0.9854, 0.2893, 0.6422], ["O", 0.9984, 0.2895, 0.3991], ["O", 0.2726, 0.6914, 0.8239], ["O", 0.2249, 0.9537, 0.3925], ["O", 0.0166, 0.7225, 0.2457], ["O", 0.8404, 0.5253, 0.2792], ["La", 0.5297, 0.1016, 0.8853], ["O", 0.3211, 0.4753, 0.001], ["O", 0.8744, 0.7581, 0.4454], ["O", 0.518, 0.3665, 0.0342], ["O", 0.1673, 0.1158, 0.6594], ["O", 0.1566, 0.4627, 0.5786], ["O", 0.4937, 0.8007, 0.3102], ["O", 0.8288, 0.7586, 0.7101], ["Nb", 0.0619, 0.1988, 0.5221], ["Nb", 0.6812, 0.8661, 0.0731], ["La", 0.7915, 0.3397, 0.4032], ["La", 0.3393, 0.037, 0.5424], ["O", 0.2163, 0.2098, 0.4655], ["O", 0.8852, 0.4354, 0.7977], ["O", 0.9232, 0.049, 0.7603], ["Nb", 0.3848, 0.7074, 0.2406], ["O", 0.706, 0.3061, 0.6169], ["Nb", 0.1234, 0.1327, 0.04], ["Nb", 0.8964, 0.073, 0.189], ["O", 0.4698, 0.9214, 0.8434], ["O", 0.3673, 0.231, 0.9058], ["O", 0.6226, 0.6464, 0.7985], ["O", 0.9769, 0.9391, 0.2522], ["O", 0.2663, 0.671, 0.3496], ["O", 0.1623, 0.6958, 0.5576], ["Nb", 0.0764, 0.0161, 0.7506], ["La", 0.6656, 0.6658, 0.306], ["O", 0.2974, 0.4407, 0.384], ["O", 0.0364, 0.6177, 0.7707], ["O", 0.036, 0.9846, 0.0462], ["La", 0.5057, 0.5725, 0.9504], ["O", 0.715, 0.8606, 0.2437], ["O", 0.8913, 0.5278, 0.5769], ["O", 0.7096, 0.227, 0.9523], ["O", 0.0996, 0.4907, 0.2165], ["O", 0.1483, 0.1137, 0.2302], ["La", 0.584, 0.4973, 0.6327], ["O", 0.6586, 0.1121, 0.726], ["O", 0.3678, 0.2872, 0.1942], ["O", 0.2743, 0.0588, 0.0622], ["O", 0.1769, 0.2944, 0.0594], ["O", 0.3815, 0.6959, 0.0715], ["O", 0.1094, 0.1329, 0.8824], ["Nb", 0.676, 0.3487, 0.0532], ["O", 0.4093, 0.0745, 0.3178], ["La", 0.4905, 0.3721, 0.3459], ["O", 0.5487, 0.0293, 0.5246], ["Nb", 0.8261, 0.6774, 0.5727], ["O", 0.4626, 0.4462, 0.7857], ["O", 0.1257, 0.7568, 0.0321], ["O", 0.7064, 0.8571, 0.9062], ["O", 0.3904, 0.5668, 0.5701], ["Nb", 0.2574, 0.5611, 0.4883], ["La", 0.0511, 0.8558, 0.4331], ["Nb", 0.9688, 0.5728, 0.1962], ["La", 0.8265, 0.23, 0.7713], ["O", 0.9539, 0.5619, 0.0361], ["La", 0.8168, 0.6501, 0.8939], ["O", 0.3278, 0.8537, 0.6411], ["O", 0.2887, 0.8631, 0.1864], ["O", 0.5513, 0.9608, 0.0835], ["O", 0.643, 0.4778, 0.4237], ["La", 0.1496, 0.5669, 0.9435], ["O", 0.9982, 0.0586, 0.4939], ["Nb", 0.017, 0.4657, 0.7067], ["O", 0.6664, 0.6843, 0.5472]]}, "structure_after_r2scan": {"lattice_angstrom": [[11.278, 0.345, -0.383], [0.345, 11.754, -0.19], [-0.383, -0.19, 11.273]], "sites_fractional": [["O", 0.8352, 0.7844, 0.0407], ["Nb", 0.27, 0.7828, 0.6832], ["O", 0.7026, 0.4902, 0.0167], ["O", 0.9519, 0.2084, 0.1159], ["Nb", 0.2747, 0.0125, 0.2433], ["Nb", 0.3301, 0.3109, 0.0315], ["O", 0.4814, 0.3314, 0.5508], ["O", 0.8238, 0.129, 0.3443], ["O", 0.4482, 0.1597, 0.6703], ["O", 0.184, 0.8859, 0.8205], ["La", 0.604, 0.809, 0.7531], ["O", 0.4844, 0.5778, 0.2403], ["Nb", 0.9758, 0.8461, 0.0999], ["O", 0.5626, 0.7631, 0.9901], ["Nb", 0.5883, 0.1931, 0.5789], ["La", 0.3472, 0.8667, 0.9759], ["La", 0.3256, 0.3333, 0.6941], ["O", 0.7159, 0.3211, 0.219], ["La", 0.1623, 0.3179, 0.2804], ["O", 0.6202, 0.2201, 0.411], ["O", 0.7579, 0.0339, 0.1325], ["La", 0.6211, 0.0337, 0.3112], ["O", 0.1893, 0.9221, 0.6112], ["O", 0.1462, 0.426, 0.7984], ["O", 0.9793, 0.2866, 0.6291], ["O", 0.0037, 0.2813, 0.392], ["O", 0.316, 0.6924, 0.8201], ["O", 0.231, 0.9501, 0.3808], ["O", 0.0107, 0.7391, 0.24], ["O", 0.8205, 0.5679, 0.2621], ["La", 0.5438, 0.0985, 0.8705], ["O", 0.3042, 0.4633, 0.0016], ["O", 0.9074, 0.7627, 0.5073], ["O", 0.515, 0.352, 0.0524], ["O", 0.1842, 0.1407, 0.6713], ["O", 0.1463, 0.4564, 0.567], ["O", 0.4762, 0.7868, 0.3312], ["O", 0.8137, 0.7551, 0.7599], ["Nb", 0.0804, 0.1929, 0.5165], ["Nb", 0.6538, 0.88, 0.0589], ["La", 0.8026, 0.3419, 0.4292], ["La", 0.3625, 0.0174, 0.5411], ["O", 0.2314, 0.2091, 0.4615], ["O", 0.891, 0.4125, 0.8105], ["O", 0.9565, 0.0183, 0.7029], ["Nb", 0.3671, 0.7029, 0.2429], ["O", 0.7162, 0.3047, 0.6183], ["Nb", 0.0943, 0.1334, 0.0421], ["Nb", 0.8927, 0.0881, 0.2082], ["O", 0.4417, 0.9394, 0.8133], ["O", 0.3618, 0.2221, 0.8994], ["O", 0.6312, 0.6154, 0.8073], ["O", 0.9701, 0.9438, 0.2543], ["O", 0.2523, 0.6699, 0.3491], ["O", 0.1725, 0.6995, 0.5742], ["Nb", 0.1104, 0.0204, 0.7446], ["La", 0.6529, 0.669, 0.347], ["O", 0.3013, 0.4382, 0.374], ["O", 0.9901, 0.6065, 0.7578], ["O", 0.9909, 0.9975, 0.0444], ["La", 0.4916, 0.5599, 0.9523], ["O", 0.6848, 0.8441, 0.2261], ["O", 0.8798, 0.5136, 0.5756], ["O", 0.7214, 0.2324, 0.9467], ["O", 0.0734, 0.507, 0.3196], ["O", 0.132, 0.1155, 0.2284], ["La", 0.5882, 0.4906, 0.6377], ["O", 0.676, 0.1198, 0.7172], ["O", 0.3595, 0.2731, 0.1916], ["O", 0.2434, 0.0452, 0.0561], ["O", 0.1624, 0.2831, 0.0543], ["O", 0.3385, 0.6786, 0.0681], ["O", 0.0678, 0.1336, 0.8749], ["Nb", 0.6802, 0.3427, 0.0606], ["O", 0.4095, 0.0678, 0.3154], ["La", 0.4955, 0.3767, 0.3285], ["O", 0.5686, 0.0358, 0.5116], ["Nb", 0.8529, 0.6757, 0.6192], ["O", 0.4686, 0.4345, 0.7907], ["O", 0.0931, 0.7769, 0.0186], ["O", 0.684, 0.9361, 0.9062], ["O", 0.3741, 0.5517, 0.5756], ["Nb", 0.2392, 0.5494, 0.4809], ["La", 0.0655, 0.855, 0.4329], ["Nb", 0.9702, 0.5871, 0.2188], ["La", 0.8458, 0.206, 0.7752], ["O", 0.9933, 0.5514, 0.0582], ["La", 0.8253, 0.6028, 0.9065], ["O", 0.4068, 0.8079, 0.6142], ["O", 0.3005, 0.8624, 0.1808], ["O", 0.5248, 0.9855, 0.0798], ["O", 0.6408, 0.4812, 0.4295], ["La", 0.1634, 0.6015, 0.9289], ["O", 0.0293, 0.0552, 0.4793], ["Nb", 0.005, 0.4442, 0.7038], ["O", 0.6887, 0.6828, 0.5672]]}, "run_times": ["r²SCAN and HSE06 on the channel's crystal in our DFT code (8 atoms): 26 s on 16 vCPUs (Intel Xeon).", "melt and quench of the insulator on the channel with PET-MAD, 10 runs (212 atoms): 579 to 1,297 s each on 16 vCPUs (AMD EPYC, Intel Xeon).", "r²SCAN relaxation of the stack in our DFT code, 10 runs (212 atoms): 162 to 468 s each on 16 vCPUs (AMD EPYC, Intel Xeon).", "melt, quench and vibrations of the glass with PET-MAD, on its energy's gradient, 6 runs (96 atoms): 1,839 to 2,223 s each on 4 vCPUs (Intel Xeon).", "r²SCAN relaxation of the glass in our DFT code, 6 runs (96 atoms): 202 to 1,079 s each on 16 vCPUs (AMD EPYC, Intel Xeon).", "levels of the glass in our DFT code, once with HSE06 and twice with dielectric-dependent PBE0, 6 runs (96 atoms): 278 to 300 s each on 16 vCPUs (AMD EPYC)."]}